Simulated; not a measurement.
{"formula": "Sc2Ru2C3", "space_group": "C2/m", "property": "Bader charges", "method": {"name": "r²SCAN, with Bader's analysis of the density", "program": "our DFT code", "known_error": "In our tests on over 100 crystals, our DFT code's and VASP's mean charges of an element differed by 0.01 e in the median, and by about 0.3 e at most, in perchlorates, where our DFT code's match a calculation with all the electrons."}, "notes": ["Sites are numbered by element in the order of the structure's list, and are given only where an element's atoms differ by 0.05 e or more.", "A Bader charge is not an oxidation state: in a salt it's usually smaller, and in an alloy it also counts how the atoms share the space.", "Our own script averages the atoms' charges, and gives any maximum of the density on a bond between two like atoms of a non-metal or metalloid to those atoms.", "Electrons between the atoms, as in an electride, count as an atom's unless the density has a maximum there."], "values": {"mean_charges_e": {"Sc": 1.68, "Ru": 0.31, "C": -1.32}, "charges_of_unlike_sites_e": {"C1": -1.44, "C2": -1.27}, "mean_basin_volumes_Å3": {"Sc": 10.2, "Ru": 16.6, "C": 11.4}}, "structure": {"cell": {"a": 10.718, "b": 3.243, "c": 5.404, "beta": 110.71}, "sites": [["Sc", "4i", 0.3862, 0, 0.1593], ["Ru", "4i", 0.1561, 0, 0.3265], ["C", "2a", 0, 0, 0], ["C", "4i", 0.2441, 0, 0.7349]], "relaxed_in": "r²SCAN", "starting_structure": "a calculated one from the Alexandria database"}, "ground_state": {"method": "r²SCAN", "program": "our DFT code", "energy_above_hull_meV_per_atom": 57, "magnetic_order": "none"}, "run_times": {"this_property": ["Our DFT code, r²SCAN single point with Bader charges (7 atoms, 1,024 k-points): 30 s on 4 vCPUs (AMD EPYC)."]}}